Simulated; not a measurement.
{"formula": "NH4ScAs2O7", "space_group": "P2_1/c", "property": "point defect", "of": {"defect": "Mg on Sc's site"}, "method": {"name": "DD-RSH-CAM supercell at one k-point, with the atoms held where r²SCAN left them after a search in PBEsol, and corrected for its size", "program": "VASP 6.6.1, with our DFT code for the band gap and the permittivities, and pydefect 0.10.1 for the correction", "known_error": "Four deep acceptors' levels were 0.4 to 1.2 eV deeper than measured."}, "notes": ["Charges from +1 to −1 were calculated, in a supercell of 120 atoms whose images lie 9.9 Å apart. There, at one mean-value k-point, away from Γ, VASP relaxed ten defect structures with PBEsol, and then, with r²SCAN, the best at each charge that the defect held. A relaxation stops, often at its first step in the second functional, once it is predicted to gain under 4 meV more in the first or 8 meV in the second, and that gain is counted. One that runs out of steps may have up to 50 meV left. The size correction (after Kumagai and Oba) uses a static permittivity of 7.8 to 8.7 by axis.", "VASP then ran DD-RSH-CAM on four of the defect's structures and on the perfect cell, with the atoms held. Those are the states that were stable in r²SCAN or might become so, and the hybrid hasn't tested any other charge. The valence-band top is the perfect cell's highest level, moved by r²SCAN's step from its k-point to the true top, and the gap of 8.5 eV is DD-RSH-CAM's by our DFT code. DD-RSH-CAM's share of exact exchange falls from 100% at short range to 35% at long range, which is the inverse of the crystal's electronic permittivity, and is half way between at 0.4 Å.", "This Mg has no valence electron left to give once the defect's charge is −1, so at +1 the further holes are on the host's atoms. Only the nearest neighbours are listed, so longer bonds may be left out.", "The remaining notes are on the crystal's structure and ground state.", "The gap in r²SCAN is typically 20 to 30% too narrow, by our tests."], "caution": "Some of these results are doubtful; see the notes after them.", "values": {"host_band_gap_eV": 8.52, "stable_charges": [1, 0, -1], "further_charges_may_be_stable": true, "transition_levels": [{"charges": "+1/0", "above_valence_band_eV": 1.99, "below_conduction_band_eV": 6.53}, {"charges": "0/-1", "above_valence_band_eV": 3.0, "below_conduction_band_eV": 5.52}]}, "structure": {"cell": {"a": 7.826, "b": 10.795, "c": 8.851, "beta": 107.8}, "sites": [["N", "4e", 0.1793, 0.1552, 0.0542], ["H", "4e", 0.1075, 0.1221, 0.1264], ["H", "4e", 0.0989, 0.2122, -0.0314], ["H", "4e", 0.2113, 0.08, -0.0023], ["H", "4e", 0.2967, 0.1964, 0.1214], ["Sc", "4e", 0.238, 0.6055, 0.2591], ["As", "4e", 0.1321, 0.5937, 0.8298], ["As", "4e", 0.4411, 0.6332, 0.6915], ["O", "4e", 0.0054, 0.5153, 0.2749], ["O", "4e", 0.0822, 0.7315, 0.741], ["O", "4e", 0.1467, 0.5964, 0.019], ["O", "4e", 0.306, 0.6121, 0.5075], ["O", "4e", 0.3435, 0.5493, 0.8156], ["O", "4e", 0.3582, 0.0691, 0.776], ["O", "4e", 0.4591, 0.7199, 0.2565]], "relaxed_in": "r²SCAN", "starting_structure": "a measured one from the Crystallography Open Database"}, "ground_state": {"method": "r²SCAN", "program": "our DFT code", "energy_above_hull_meV_per_atom": 20, "magnetic_order": "none"}, "notes_on_the_results": {"notes": ["The perfect crystal gains by a distortion that a defect or a carrier set off in another calculation, so it is probably unstable at 0 K, and these numbers are for the undistorted form.", "As the Fermi level rises through the gap, the defect's charge goes from +1 to 0, then −1. (+1/0) lies 1.99 eV above the valence-band top and 6.53 eV below the conduction-band bottom. (0/−1) lies 3.00 eV above the valence-band top and 5.52 eV below the conduction-band bottom.", "Counting from the valence-band top, the study from r²SCAN's energies, in HSE06's gap of 5.9 eV, has (0/−1) at 1.72 eV. That puts (0/−1) 4.17 eV below HSE06's conduction-band bottom. That study's energy at a charge of 0 isn't plain r²SCAN's, whose self-interaction tends to spread a carrier. The trapped hole's energy is taken from its orbital, as calculated in the same structure without that carrier.", "At a charge of −1, it has 6 O at 1.99 to 2.15 Å, where Sc had 6 O at 2.03 to 2.13 Å. At a charge of 0, with one unpaired electron and 84% of the atoms' spin on one O, it has 6 O at 1.99 to 2.24 Å, where Sc had 6 O at 2.03 to 2.13 Å. At a charge of +1, it has 5 O at 1.94 to 2.16 Å, where Sc had 6 O at 2.03 to 2.13 Å (of which 1 O is now 2.94 Å away), and lies 0.4 Å off the site, and 2 O atoms have moved 1.0 to 1.3 Å off their sites, and two O have formed a bond of 1.47 Å.", "At a charge of +1, DD-RSH-CAM leaves a force of 2.2 eV/Å, net of any in the perfect cell, on an atom, so that state might gain up to some tenths of an eV by relaxing. With self-interaction taken out, the study in r²SCAN traps a hole 1.72 eV from the valence-band top, at a charge of 0. Methods can differ by half an eV or more on such a carrier, even on one structure.", "No starting structure put a second hole into the first one's distortion, so a state with two may lie lower than any here, which would deepen its level or add one.", "In the study in r²SCAN, the last hole at a charge of +1 is bound hardly more deeply, if at all, than one that traps itself in the perfect crystal, which gains 0.95 eV with its self-interaction avoided. So it may belong or pass to the host, and that charge may not be stable. In our tests on nine oxides of Zn, Cd or main-group metals, DD-RSH-CAM's gap was always wider than the measured one, by 0.7 eV on average. So this gap may be too wide, and levels may lie nearer one edge or both than is given.", "The remaining notes are on the crystal's structure and ground state.", "Learned potentials relaxed some other structures of this formula and put them higher, and DFT didn't calculate them, so one may still be lower."]}, "run_times": {"this_property": ["Our DFT code, r²SCAN DFPT permittivity and Born charges with their ground state (60 atoms, 16 k-points, further k-points of its own for the field's response): 48 s on 16 vCPUs (Intel Xeon).", "Our DFT code, RPA@r²SCAN dielectric matrix at one q-point with its ground state (60 atoms, 1 k-point, 2,970 empty bands, 100 eV screening cutoff): 2.4 min on 16 vCPUs (Intel Xeon).", "Our DFT code, DD-RSH-CAM single point (60 atoms, 8 k-points): 2.0 min on 32 vCPUs (Intel Xeon).", "Our DFT code, r²SCAN single point, 2 runs (60 atoms): 6 s (16 k-points) and 25 s (60 k-points) on 16 vCPUs.", "Our DFT code, HSE06 single point (60 atoms, 8 k-points): 3.4 min on 32 vCPUs (Intel Xeon).", "Our DFT code, r²SCAN single point with band energies (60 atoms, 36 k-points, bands at 4 k-points): 23 s on 16 vCPUs (Intel Xeon).", "Our DFT code, r²SCAN DFPT Γ-point phonons, permittivity and Born charges with their ground state (60 atoms, 16 k-points, further k-points of its own for the field's response): 6.0 min on 16 vCPUs (Intel Xeon).", "pydefect, finite-size charge corrections, 20 runs: 2 to 7 s each on 4 vCPUs, summing to 50 s.", "Its runs, timed or not, include those on the perfect crystal, and the semilocal search for the defect's structures."]}}